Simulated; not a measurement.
{"formula": "Cs2SbAs", "space_group": "Imm2", "property": "effective masses", "method": {"name": "r²SCAN+rVV10 without spin–orbit coupling or phonons, as the bare bands' conductivity masses, averaged over each edge's carriers at 300 K", "program": "The DFT code and BoltzTraP2 26.3.1"}, "notes": ["A carrier's mass is the harmonic mean over directions.", "The distance to the next band is the least at one k-point, among the states within 0.1 eV of the edge.", "Spin–orbit coupling on its heavy atoms can change the masses markedly.", "Coordinates of k are in the reciprocal axes of the conventional cell."], "caution": "Some of these results are doubtful; see the notes after them.", "structure": {"cell": {"a": 4.096, "b": 11.044, "c": 7.182}, "sites": [["Cs", "4d", 0, 0.1969, 0], ["Sb", "2a", 0, 0, 0.466], ["As", "2b", 0, 0.5, 0.2095]], "relaxed_in": "r²SCAN+rVV10", "starting_structure": "a calculated one from the Alexandria database"}, "values": {"electron_mass_mₑ": 0.27, "electron_masses_by_direction_mₑ": {"along a": 0.13, "along b": 0.58, "along c": 0.66}, "electron_density_of_states_mass_mₑ": 0.54, "effective_density_of_conduction_states_at_300_K_per_cm3": 1e+19, "conduction_bottom_at": "near k = (0, 0, 0.44)", "distance_to_the_next_conduction_band_eV": 1.73, "hole_mass_mₑ": 2.1, "hole_masses_by_direction_mₑ": {"along c": 1.6, "along a": 2.0, "along b": 3.2}, "hole_density_of_states_mass_mₑ": 3.6, "effective_density_of_valence_states_at_300_K_per_cm3": 1.7e+20, "valence_top_at": "near k = (0.13, 0, 0)", "distance_to_the_next_valence_band_eV": 1.83}, "ground_state": {"method": "r²SCAN+rVV10", "program": "dft", "energy_above_hull_meV_per_atom": 58, "magnetic_order": "none"}, "notes_on_the_results": {"notes": ["The gap of these bands, 0.11 eV, is well under HSE06's with spin–orbit coupling, 0.46, so a light band's mass is probably too light.", "The remaining notes are on the crystal's structure and ground state.", "In r²SCAN+rVV10, a gap as narrow as this crystal's is often half the real one, or less."], "on_the_method": {"known_error": "These bands' gap is far from HSE06's, which our tests don't cover, and a light band's mass can then be off by a factor of two or more."}}, "run_times": {"this_property": ["r²SCAN+rVV10 single point with band energies, 2 runs (4 atoms, 135 k-points): 10 s (bands at 2 k-points) and 15 s (bands at 65 k-points) on 4 vCPUs (Intel Xeon).", "r²SCAN+rVV10 single point with band energies, 5 runs (4 atoms, 135 k-points): from 7 s (bands at 320 k-points) to 14 s (bands at 276 k-points) on 16 vCPUs, summing to 54 s.", "BoltzTraP2, band interpolation and Boltzmann transport (4 atoms, 2 bands, 798 irreducible k-points): 30 s on 4 vCPUs (AMD EPYC).", "Together these used 18 vCPU-minutes."]}}